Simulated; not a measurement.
{"formula": "RbPbF3", "space_group": "Pm-3m", "property": "band gap under pressure", "method": {"name": "r²SCAN, from cells of slightly less and more volume with the shape and atoms relaxed, at 0 K", "program": "dft", "known_error": "In our tests of r²SCAN on nine mostly stiff crystals without moments, the gap's dE/d ln V was on average 1.0 eV from the measured one and its dE/dP 7 meV per GPa, though a soft crystal's error per GPa can be many times that."}, "notes": ["The slopes leave out spin–orbit coupling, which can change them.", "The remaining notes are on the crystal's structure and ground state.", "A real form can lie above another if it is made at high pressure or temperature. DFT can also misrank two forms, as r²SCAN puts rutile above anatase, and hcp Co above bcc.", "Without spin–orbit coupling, the gap in r²SCAN of a halide of Tl or Pb is typically about 10% too narrow.", "With spin–orbit coupling a gap in r²SCAN is usually too narrow, so it needn't be nearer the real one than the gap without."], "caution": "Some of these results are doubtful; see the notes after them.", "values": {"gap_slope_with_pressure_meV_per_GPa": null, "gap_slope_with_log_volume_eV": null, "least_direct_gap_slope_with_log_volume_eV": 4.32, "hydrostatic_bulk_modulus_GPa": 45.3}, "structure": {"cell": {"a": 4.797}, "sites": [["Rb", "1a", 0, 0, 0], ["Pb", "1b", 0.5, 0.5, 0.5], ["F", "3c", 0, 0.5, 0.5]], "relaxed_in": "r²SCAN", "starting_structure": "a calculated one from the Materials Project"}, "ground_state": {"method": "r²SCAN", "program": "dft", "energy_above_hull_meV_per_atom": 68, "band_gap_eV": 3.34, "band_gap_with_spin_orbit_eV": 2.13, "magnetic_order": "none"}, "notes_on_the_results": {"notes": ["With 2% less and more volume (steps of 0.02 in ln V), and the shape and atoms relaxed, the pressure changes by +0.95 and −0.86 GPa, which is a bulk modulus of 45.3 GPa.", "The r²SCAN gap changes by −86 meV when squeezed and by +74 meV when stretched. Those make no single slope, as the bottom of the conduction bands moves to another k-point when squeezed. The squeezed side alone gives a dE/d ln V of 4.30 eV and the stretched side 3.70, and neither counts as a result.", "The least direct gap changes by −89 meV when squeezed and by +84 meV when stretched, so its dE/d ln V is 4.32 eV and its dE/dP is −95.4 meV per GPa.", "The remaining notes are on the crystal's structure and ground state.", "The crystal lies 68 meV per atom above another structure of this formula, one built by analogy with a form of CsSnF₃, in space group Pnma."]}, "run_times": {"this_property": ["r²SCAN relaxation in a fixed cell, 3 runs (5 atoms, 500 k-points, 1 step): 6 to 7 s each on 4 vCPUs (AMD EPYC), summing to 19 s.", "r²SCAN single point with band energies, 3 runs (5 atoms, 5×5×5 k-mesh): from 4 s to 5 s (both of those: bands at 21 k-points) on 4 vCPUs (AMD EPYC), summing to 14 s.", "Together these used 2.2 vCPU-minutes."]}}